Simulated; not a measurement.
{"material": "amorphous SiO₂/largely crystalline HfO₂ with an oxide layer of 75% Y and 25% Rb", "family": "dipole layers between amorphous silica and largely crystalline hafnia", "design": {"dopant": "Y", "codopant": "Rb", "share": 25}, "added_cations_1e14_per_cm2": {"Rb": 1.81, "Y": 5.44}, "method": "Learned potentials made this structure. NEP89 quenched the two films, and PET-MAD relaxed them, and then, with every mass set to 25 u, melted the middle of the stack at 5000 K, held it at 3200 K for 4.5 ps, cooled it to 1400 K in 9 ps and then to 100 K, and relaxed it. r²SCAN at 500 eV (PAW, Γ point, dipole correction) then relaxed it for up to 12 steps, towards 0.12 eV/Å. Atoms tagged 0 stayed where the potentials put them, and those tagged 2 moved as one body. The undoped stacks' and crystalline oxides' values were calculated beforehand in the DFT code, with the same PAW files. A threshold shift is the vacuum step of a blank, which is the same stack with a layer of HfO₂, less this stack's.", "check_against_measurements": "This method missed its check: for six elements, differences between mean shifts were 0.32 V off, where 0.25 was allowed and predicting no change gives 0.44. That supports a large change's direction, and not its size. The other quantities are unchecked. No measured shift was compared for Rb. Measured with Y alone, in other stacks: −0.14 V for 0.1 nm of its oxide, and −0.22 V for 0.7 nm (Zheng et al., IEEE Transactions on Electron Devices, 2022).", "limits": "There is no silicon channel, gate metal or fixed charge, and the layer was put at the interface by hand. The potentials have no explicit long-range electrostatics. PET-MAD's energies favour large dipoles more than r²SCAN's do, so it probably exaggerates differences between layers. The slab's free faces can set its gap. The melt's height is fixed by an assumed volume for each oxide, which the added thickness mostly repeats.", "note": "This is one small glass. Its step scatters from glass to glass by 0.6 to 1.2 V, depending on the layer, so only the mean of many is a prediction. A state's shares are as the DFT code divides it among the atoms, and another division would give other shares.", "zero_of_the_shifts": "The blank only adds HfO₂ to HfO₂, which should shift nothing, yet its vacuum step lies 0.26 ± 0.05 V from that of the stack with no layer, for an unknown cause. So the zero of these shifts is unsure by about that much, and those from the blank were mostly more negative than the measured ones.", "threshold_shift_of_all_cells_V": {"mean": -1.014, "standard_error": 0.09, "cells": 125, "mean_from_the_stack_with_no_layer": -0.749}, "r2SCAN": {"vacuum_step_hafnia_less_silica_eV": -1.065, "slab_gap_eV": 3.57, "highest_filled_state_shares": {"O": 0.91, "Si": 0.0, "Hf": 0.01, "Rb": 0.03, "Y": 0.05}, "lowest_empty_state_shares": {"O": 0.54, "Si": 0.01, "Hf": 0.14, "Rb": 0.08, "Y": 0.23}, "threshold_shift_V": -0.558, "largest_force_left_eV_per_angstrom": 0.304, "dopants": {"Rb": {"effective_coordination_number": 6.57, "oxygen_bond_angstrom": 2.998, "share_of_its_oxygens_on_Si": 0.77, "share_of_its_oxygens_on_Hf": 0.15}, "Y": {"effective_coordination_number": 5.35, "oxygen_bond_angstrom": 2.233, "share_of_its_oxygens_on_Si": 0.24, "share_of_its_oxygens_on_Hf": 0.68}}, "Si_O_Si_bridges": 45, "oxygens_on_one_Si": 6, "O_O_bonds": 0}, "structure_from_the_learned_potentials": {"cell_angstrom": [10.5, 10.5, 29.0], "elements": "O Si O Si O O O Si Si Si Si O O O O O O O Si O O O O O O O O Si Si O O O Si Si Si Si O O O O O Si O Si Si O O Si O O O Si Si Si O O Si O O O O O O O O O O Si Si O O Si O O O O Hf O Hf O Hf O O O O O O O Hf O O O O Hf O Hf Hf Hf Hf Hf O O O O O O O O Hf Hf O O O O O O O O Hf Hf O O Hf O Hf O O Hf O Hf O Hf O O Hf O Hf O Hf Hf O Hf O O O O Rb O Y O Y Y O Y O O Rb Y O O Y O", "tags": "111000110111011110001100110111010010110011110001111000000001000001000001122112111111121221121221221122221211112111222112122222222112112122121122111111111111111111", "positions_angstrom": [[8.233, 6.284, 11.78], [3.772, 1.299, 12.173], [6.695, 2.409, 9.921], [8.991, 2.382, 6.286], [5.299, 9.043, 7.185], [9.316, 6.219, 5.2], [3.072, 1.968, 13.471], [9.36, 1.082, 11.301], [4.609, 7.704, 7.768], [1.941, 5.422, 11.222], [6.69, 2.454, 11.542], [1.595, 10.235, 10.042], [9.418, 9.768, 7.548], [0.183, 1.861, 11.636], [7.006, 5.445, 9.622], [3.042, 6.626, 11.087], [4.394, 5.193, 9.391], [3.86, 3.095, 8.074], [1.38, 1.75, 6.645], [6.755, 5.609, 5.193], [2.199, 4.499, 12.488], [4.721, 7.774, 9.39], [10.026, 8.776, 5.199], [5.055, 3.831, 5.934], [6.699, 4.039, 11.948], [8.874, 1.003, 9.732], [8.08, 2.36, 7.64], [4.441, 6.49, 10.344], [9.673, 5.503, 11.396], [0.58, 6.3, 11.418], [10.437, 7.407, 7.398], [7.972, 1.577, 12.077], [5.292, 5.45, 5.866], [2.692, 6.386, 6.217], [2.593, 0.82, 9.394], [8.342, 5.941, 8.826], [5.593, 6.396, 11.508], [9.515, 5.328, 9.748], [0.071, 2.704, 6.559], [8.96, 0.892, 5.582], [2.017, 4.517, 9.807], [2.788, 9.148, 13.271], [9.759, 4.285, 12.388], [0.601, 9.361, 10.984], [9.948, 10.167, 6.05], [8.339, 5.241, 7.385], [8.464, 3.611, 5.367], [7.589, 1.516, 8.902], [9.731, 10.02, 11.646], [7.934, 4.332, 17.801], [5.365, 1.755, 12.144], [4.161, 2.634, 6.552], [5.199, 0.071, 7.7], [8.218, 5.172, 5.766], [0.951, 0.298, 6.047], [2.693, 2.35, 5.88], [10.4, 7.28, 5.767], [2.547, 5.174, 7.31], [3.906, 0.121, 8.679], [10.385, 8.448, 9.809], [8.208, 7.57, 8.667], [5.4, 6.366, 7.233], [3.919, 6.022, 5.183], [6.625, 0.3, 8.408], [1.715, 1.569, 8.209], [3.162, 1.671, 10.683], [4.995, 1.237, 6.574], [9.597, 8.398, 8.398], [3.162, 4.442, 8.638], [3.12, 7.67, 7.111], [1.366, 6.71, 5.366], [6.922, 5.485, 11.232], [5.328, 6.254, 20.033], [1.811, 9.739, 23.813], [1.812, 6.242, 23.817], [0.09, 4.552, 18.007], [4.028, 4.483, 19.677], [1.809, 2.739, 23.813], [6.667, 9.92, 17.479], [8.049, 9.855, 19.467], [4.065, 0.845, 19.662], [9.638, 6.548, 15.547], [0.153, 2.835, 20.075], [2.949, 2.627, 19.685], [2.742, 0.687, 17.906], [4.216, 4.492, 21.804], [9.768, 2.795, 15.007], [9.466, 4.497, 21.802], [2.962, 7.99, 23.389], [5.294, 9.749, 20.252], [0.067, 9.745, 20.075], [9.469, 7.989, 21.804], [0.384, 9.643, 16.495], [2.958, 0.99, 23.386], [6.737, 0.992, 22.0], [9.427, 8.243, 16.453], [0.376, 9.74, 22.284], [5.627, 6.241, 22.288], [1.473, 6.245, 18.63], [9.008, 8.051, 19.699], [9.462, 0.996, 21.801], [1.491, 4.492, 21.999], [9.502, 9.744, 23.752], [9.5, 2.744, 23.753], [5.312, 4.243, 18.14], [9.504, 6.241, 23.759], [8.095, 2.777, 19.956], [0.167, 6.117, 20.172], [1.343, 9.707, 18.402], [9.253, 4.52, 19.662], [6.741, 4.493, 21.997], [1.749, 2.489, 16.276], [8.025, 1.348, 17.728], [2.585, 4.615, 18.159], [4.212, 0.991, 21.803], [7.063, 6.241, 23.816], [4.253, 9.742, 23.761], [10.471, 7.83, 18.252], [6.637, 2.765, 18.556], [8.208, 0.992, 23.385], [2.568, 7.923, 17.887], [4.253, 6.239, 23.757], [8.212, 7.99, 23.387], [1.496, 7.991, 21.997], [2.958, 4.489, 23.387], [7.06, 2.743, 23.814], [6.743, 7.99, 21.999], [5.623, 2.742, 22.287], [7.062, 9.74, 23.814], [9.215, 1.033, 19.674], [5.337, 8.362, 18.101], [5.624, 9.74, 22.288], [5.399, 2.735, 20.204], [5.207, 10.088, 16.051], [0.373, 2.742, 22.284], [5.52, 1.06, 18.217], [8.21, 4.492, 23.387], [1.487, 0.991, 21.997], [1.531, 2.777, 18.25], [0.375, 6.242, 22.287], [2.79, 9.657, 19.88], [4.107, 8.068, 19.7], [4.218, 7.997, 21.806], [4.25, 2.741, 23.756], [2.862, 6.328, 20.002], [8.139, 6.238, 19.741], [4.467, 5.113, 13.942], [2.417, 9.952, 14.655], [0.81, 3.034, 13.256], [0.152, 1.086, 18.219], [6.429, 6.24, 17.994], [4.148, 8.141, 16.01], [8.181, 9.808, 15.979], [9.656, 0.991, 16.208], [7.926, 7.978, 17.766], [3.786, 10.165, 12.374], [6.622, 9.206, 11.468], [9.371, 4.549, 16.158], [3.579, 7.868, 13.828], [1.486, 8.878, 12.264], [3.314, 1.05, 15.668], [5.455, 6.526, 16.1]]}, "structure_after_r2SCAN": {"cell_angstrom": [10.5, 10.5, 29.0], "elements": "O Si O Si O O O Si Si Si Si O O O O O O O Si O O O O O O O O Si Si O O O Si Si Si Si O O O O O Si O Si Si O O Si O O O Si Si Si O O Si O O O O O O O O O O Si Si O O Si O O O O Hf O Hf O Hf O O O O O O O Hf O O O O Hf O Hf Hf Hf Hf Hf O O O O O O O O Hf Hf O O O O O O O O Hf Hf O O Hf O Hf O O Hf O Hf O Hf O O Hf O Hf O Hf Hf O Hf O O O O Rb O Y O Y Y O Y O O Rb Y O O Y O", "tags": "111000110111011110001100110111010010110011110001111000000001000001000001122112111111121221121221221122221211112111222112122222222112112122121122111111111111111111", "positions_angstrom": [[8.135, 6.347, 11.791], [3.824, 1.337, 11.937], [6.707, 2.449, 9.878], [8.991, 2.382, 6.286], [5.299, 9.043, 7.185], [9.316, 6.219, 5.2], [3.085, 1.972, 13.206], [9.38, 1.202, 11.274], [4.609, 7.704, 7.768], [1.874, 5.49, 11.106], [6.709, 2.499, 11.484], [1.57, 10.336, 10.037], [9.418, 9.768, 7.548], [0.145, 2.066, 11.601], [6.955, 5.506, 9.587], [2.911, 6.717, 10.866], [4.378, 5.182, 9.41], [3.86, 3.095, 8.074], [1.38, 1.75, 6.645], [6.755, 5.609, 5.193], [2.204, 4.626, 12.396], [4.738, 7.784, 9.374], [10.026, 8.776, 5.199], [5.055, 3.831, 5.934], [6.716, 4.076, 11.921], [8.887, 1.049, 9.724], [8.08, 2.36, 7.64], [4.383, 6.522, 10.316], [9.59, 5.563, 11.49], [0.501, 6.325, 11.354], [10.437, 7.407, 7.398], [8.001, 1.689, 12.078], [5.292, 5.45, 5.866], [2.692, 6.386, 6.217], [2.607, 0.847, 9.346], [8.342, 5.941, 8.826], [5.486, 6.354, 11.511], [9.406, 5.245, 9.848], [0.071, 2.704, 6.559], [8.96, 0.892, 5.582], [1.961, 4.519, 9.75], [2.818, 9.145, 12.893], [9.706, 4.528, 12.709], [0.554, 9.448, 10.918], [9.948, 10.167, 6.05], [8.339, 5.241, 7.385], [8.464, 3.611, 5.367], [7.587, 1.507, 8.889], [9.772, 10.162, 11.675], [7.581, 4.349, 16.918], [5.4, 1.782, 12.09], [4.161, 2.634, 6.552], [5.199, 0.071, 7.7], [8.218, 5.172, 5.766], [0.951, 0.298, 6.047], [2.693, 2.35, 5.88], [10.4, 7.28, 5.767], [2.547, 5.174, 7.31], [3.906, 0.121, 8.679], [10.35, 8.506, 9.803], [8.208, 7.57, 8.667], [5.4, 6.366, 7.233], [3.919, 6.022, 5.183], [6.625, 0.3, 8.408], [1.715, 1.569, 8.209], [3.209, 1.812, 10.515], [4.995, 1.237, 6.574], [9.597, 8.398, 8.398], [3.162, 4.442, 8.638], [3.12, 7.67, 7.111], [1.366, 6.71, 5.366], [6.852, 5.54, 11.188], [4.961, 6.311, 19.214], [1.443, 9.828, 22.95], [1.444, 6.33, 22.955], [-0.267, 4.671, 17.096], [3.649, 4.589, 18.819], [1.441, 2.828, 22.951], [6.401, 9.892, 16.761], [7.721, 9.897, 18.709], [3.672, 0.956, 18.831], [9.47, 6.68, 14.707], [-0.226, 2.928, 19.213], [2.554, 2.763, 18.806], [2.31, 0.795, 17.159], [3.848, 4.581, 20.941], [9.697, 2.804, 14.667], [9.098, 4.586, 20.94], [2.594, 8.079, 22.526], [4.942, 9.892, 19.346], [-0.275, 9.843, 19.222], [9.101, 8.078, 20.942], [0.028, 9.734, 15.654], [2.59, 1.079, 22.523], [6.369, 1.081, 21.138], [9.134, 8.294, 15.639], [0.008, 9.828, 21.421], [5.259, 6.33, 21.425], [1.107, 6.332, 17.776], [8.699, 8.089, 18.875], [9.095, 1.085, 20.938], [1.123, 4.581, 21.136], [9.134, 9.832, 22.889], [9.132, 2.833, 22.891], [4.946, 4.333, 17.274], [9.136, 6.33, 22.897], [7.719, 2.841, 19.078], [-0.199, 6.212, 19.306], [0.981, 9.788, 17.569], [8.92, 4.558, 18.767], [6.373, 4.582, 21.135], [1.812, 2.712, 15.453], [7.556, 1.285, 16.945], [2.245, 4.75, 17.291], [3.844, 1.08, 20.941], [6.695, 6.33, 22.954], [3.885, 9.831, 22.899], [10.166, 7.929, 17.422], [6.247, 2.827, 17.692], [7.84, 1.081, 22.523], [2.255, 8.002, 17.097], [3.885, 6.328, 22.894], [7.844, 8.079, 22.525], [1.128, 8.08, 21.135], [2.591, 4.578, 22.525], [6.692, 2.832, 22.952], [6.375, 8.079, 21.137], [5.255, 2.831, 21.425], [6.694, 9.829, 22.952], [8.854, 1.112, 18.841], [5.033, 8.343, 17.356], [5.256, 9.829, 21.426], [5.025, 2.788, 19.326], [5.099, 9.986, 15.269], [0.005, 2.831, 21.422], [4.984, 1.225, 17.204], [7.842, 4.581, 22.524], [1.119, 1.08, 21.134], [1.179, 2.905, 17.328], [0.007, 6.331, 21.425], [2.425, 9.738, 19.057], [3.717, 8.135, 18.875], [3.85, 8.086, 20.944], [3.882, 2.83, 22.893], [2.484, 6.402, 19.173], [7.808, 6.279, 18.906], [4.444, 4.689, 13.836], [2.506, 9.808, 14.349], [0.982, 3.09, 13.276], [-0.241, 1.196, 17.343], [6.18, 6.272, 17.262], [3.965, 8.077, 15.351], [7.792, 9.75, 15.127], [9.168, 0.955, 15.421], [7.634, 8.052, 16.994], [3.756, 10.211, 12.018], [6.469, 8.973, 12.63], [8.936, 4.686, 15.12], [3.716, 7.866, 13.2], [1.431, 8.831, 12.106], [3.388, 1.045, 15.253], [5.515, 6.629, 15.279]]}, "run_times": ["melt and quench of 2 cells with the learned potential PET-MAD, 64 runs (162 atoms): 2,376 to 4,956 s each on 4 vCPUs (AMD EPYC, Intel Xeon).", "r²SCAN relaxation, 126 runs (162 atoms): 130 to 880 s each on 16 vCPUs (AMD EPYC, Intel Xeon).", "HSE06 single point, 4 runs (162 atoms): 788 to 1,684 s each on 16 vCPUs (Intel Xeon)."]}